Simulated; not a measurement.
{"compound": "C10H32Si6", "formula": "C10H32Si6", "g_per_mol": 320.9, "smiles": "C[SiH]1[Si](C)(C)[Si](C)(C)[SiH](C)[Si](C)(C)[Si]1(C)C", "crystal": "The start is a measured structure (at 100 K, Kaats-Richters et al., 2003, Organometallics; COD 4061958). As it's used here, it's in P2_1/c and is made of molecules, with 2 C10H32Si6 in a primitive cell.", "method": "Plane-wave PAW DFT in VASP 6.6.1, at 520 eV, without spin–orbit coupling. rev-vdW-DF2 relaxed the crystal, with its cell and in its starting symmetry unless a mode at Γ proved clearly unstable, and the free molecule. r²SCAN-D4, r²SCAN+rVV10 and, in all but the dearest crystals, PBE0-D4 are single points on those structures. The compound is taken to stay this crystal and to evaporate whole: melting, other crystal forms, the loss of a ligand and decomposition weren't calculated, so a value doesn't show that it can be sublimed. Each molecule is in a cube that keeps it over 9 Å from its images, with a dipole correction. The crystal's k-mesh is 3×2×1 for its energies, in a primitive cell of 6.6×10.0×15.7 Å. PBE0's exact exchange is cut off at 7 Å in both phases. No larger or smaller molecule was tried in the vapour. Every method shares rev-vdW-DF2's harmonic vibrations. The crystal has no thermal expansion or disorder, which overstates the entropy of sublimation and the pressure. The gas is ideal, with one conformer and any mirror image. Above its melting point the real pressure is the liquid's, which is lower. The vibrations come from finite differences, of 0.015 Å in the gas and 0.015 Å in the crystal, in a cell of 192 atoms at one k-point, with Phonopy and no dipole–dipole correction. Imaginary modes count as real, and none as under 8 cm⁻¹. By our own approximation, each group that can turn has a weak further spring, so that its entropy tends to a free rotor's and doesn't grow without limit.", "known_errors": ["In a check against measurements, rev-vdW-DF2 met our marks for enthalpies and temperatures, but missed our mark for changes between like compounds. They're mostly halides, carbonyls, cyclopentadienyls and β-diketonates, with no amide or alkoxide. Some vibrations, single points and gases' shapes were redone after its first scores.", "On 69 measured crystals the enthalpy's mean error was 13% in rev-vdW-DF2, 13% in r²SCAN-D4, 19% in r²SCAN+rVV10 and 11% in PBE0-D4, with biases of +8%, +3%, +17% and +3%. Part of that is the measurements', as two of one compound differ by 13% on average, in the 39 that have several. In rev-vdW-DF2 the change between 92 like pairs was off by 14 kJ/mol (81% of its mean size), with the right sign in 40 of the 53 changes of 10 kJ/mol or more.", "On 29, the kelvins at which a measured pressure is reached were off by 8%, 12%, 8% and 12%, in that order of methods, and the pressures by a mean 1.0, 1.6, 1.0 and 1.7 powers of ten. For the 16 metal-organics, hypothetical packings included, log10 of the calculated pressure over the measured one averaged +1.2, +1.9, +0.1 and +2.4, and 9 M(acac)3's entropies of sublimation were 12 to 20% too high, which r²SCAN+rVV10's high enthalpies offset.", "Hypothetical packings were off by 24% in 25 enthalpies and 15% in 6 temperatures, in rev-vdW-DF2. The worst temperature, ZrBr4's, was off by -44%.", "A second DFT program, our DFT code, repeated 44 early crystals' static energies on the same structures. It differed by a mean 1.5% in r²SCAN+rVV10, but was always lower in rev-vdW-DF2: by 4 to 7% for compounds with carbon, and by up to 18% for halides.", "In small crystals, 680 eV (six tested) or finer grids (five) moved the static energies by 0.6% at most. Another 3 Å on the least vacuum and the mesh's least repeat (eleven) moved them by up to 0.3%, or 2% in SbI3. A larger cell for the vibrations moved six crystals' entropies by up to 1.6%, and their lowest optical modes by up to 7%, but in 39 whose first cell had forces of over 0.04 eV/Å it moved the entropy by up to 6%, and in 17 of those a low mode by 10 to 58%. ", "For a random 30 early molecules of over 35 atoms, a longer search of the gas's shapes, from another seed, gained at most 0.6 kJ/mol (0.3% of the static energy). "], "spin": {"net_unpaired_electrons": "0", "about": "No other spin of the crystal's own molecule was calculated."}, "sublimation": [{"change": "C10H32Si6, crystal → C10H32Si6, gas", "static_energy_kJ_per_mol": {"rev-vdW-DF2": 110.5, "r²SCAN-D4": 94.9, "r²SCAN+rVV10": 105.8, "PBE0-D4": 97.1, "range": "15.6 kJ/mol, 15% of their mean size"}, "enthalpy_at_298_K_kJ_per_mol": {"rev-vdW-DF2": 106.3, "r²SCAN-D4": 90.7, "r²SCAN+rVV10": 101.6, "PBE0-D4": 92.9, "range": "15.6 kJ/mol, 16% of their mean size"}, "entropy_at_298_K_and_1_bar_J_per_mol_K": 232, "zero_point_change_kJ_per_mol": -3.5}], "vapour_pressure_over_the_crystal": {"°C": [25, 50, 100, 150], "log10_Pa": {"r²SCAN-D4": [1.2, 2.4, 4.4, 5.9], "r²SCAN+rVV10": [-0.7, 0.7, 2.9, 4.5], "PBE0-D4": [0.8, 2.1, 4.1, 5.6]}, "K_at_which_it_is_133_Pa_(1_Torr)": {"rev-vdW-DF2": 371, "r²SCAN-D4": 316, "r²SCAN+rVV10": 355, "PBE0-D4": 324, "range": "55 K, 16% of their mean size"}}, "parts_of_the_first_static_energy_kJ_per_mol": {"parting_the_rigid_molecules_in_rev-vdW-DF2": 113.9, "their_relaxing_in_the_gas_in_rev-vdW-DF2": -3.5, "the_D4_term_of_r²SCAN-D4": 69.8, "the_D4_term_of_PBE0-D4": 111.2}, "in_rev-vdW-DF2": {"mean_bonds_Å": {"measured": {"Si–C": 1.888, "Si–Si": 2.342}, "relaxed_crystal": {"Si–C": 1.901, "Si–Si": 2.353}, "gas": {"Si–C": 1.901, "Si–Si": 2.353}}, "crystal": {"density_g_per_cm3": 1.045, "short_contacts_between_molecules_Å": {"H···H": 2.22, "C···H": 2.8, "Si···H": 3.32}, "lowest_optical_modes_at_Γ_cm-1": "32 35 38 41 42 45 49 50 50 52 57 72", "space_group": "P2_1/c", "hall_symbol": "-P 2ybc", "cell_Å_and_degrees": [6.641, 15.669, 10.842, 90.0, 115.304, 90.0], "fractional_sites": "Si 0.7958 0.5699 0.6333; Si 0.6889 0.4485 0.7181; Si 0.4931 0.6443 0.4675; C 0.9911 0.6413 0.7765; C 0.5008 0.4755 0.8045; C 0.9519 0.3955 0.8479; C 0.6009 0.7427 0.4124; C 0.2889 0.6803 0.5370; H 0.9098 0.6630 0.8406; H 0.0395 0.6980 0.7354; H 0.1441 0.6066 0.8425; H 0.3357 0.4974 0.7300; H 0.4759 0.4185 0.8564; H 0.5736 0.5259 0.8821; H 0.0620 0.3766 0.8000; H 0.9109 0.3380 0.8913; H 0.0467 0.4391 0.9331; H 0.4621 0.7825 0.3426; H 0.7046 0.7246 0.3597; H 0.7037 0.7822 0.5012; H 0.1390 0.7083 0.4550; H 0.2352 0.6270 0.5821; H 0.3653 0.7296 0.6160; H 0.9260 0.5353 0.5593"}, "gas": {"C10H32Si6": {"search": "The learned potential OrbMol-v2 relaxed 24 shaken starts, with any groups turned, and no other isomer tried. DFT relaxed the shape that it has in the crystal's start, and the potential's lowest. They ended within 0.3 kJ/mol.", "dipole_D": 0.0, "symmetry_within_0.3_Å": {"symmetry_number": 2}, "lowest_modes_cm-1": "21 35 48 56 67 76 95 96 96 100 105 109", "structure_Å": "Si -1.701 0.088 -1.414; Si 1.701 -0.088 1.414; Si -1.246 -1.896 -0.233; Si 0.244 1.348 -1.824; Si -0.244 -1.348 1.824; Si 1.246 1.896 0.233; C -2.635 -0.277 -3.032; C 2.635 0.277 3.032; C -0.078 -3.007 -1.236; C -2.868 -2.845 0.059; C -0.215 2.929 -2.773; C 1.465 0.350 -2.882; C 0.215 -2.929 2.773; C -1.465 -0.350 2.882; C 0.078 3.007 1.236; C 2.868 2.845 -0.059; H -2.018 -0.891 -3.707; H -2.891 0.654 -3.562; H -3.570 -0.824 -2.837; H 2.018 0.891 3.707; H 2.891 -0.654 3.562; H 3.570 0.824 2.837; H 0.909 -2.540 -1.373; H 0.075 -3.968 -0.718; H -0.492 -3.226 -2.234; H -3.586 -2.243 0.636; H -2.681 -3.778 0.614; H -3.344 -3.114 -0.898; H 0.681 3.539 -2.975; H -0.926 3.547 -2.204; H -0.680 2.686 -3.743; H 2.342 0.966 -3.138; H 1.826 -0.544 -2.352; H 1.000 0.021 -3.826; H -0.681 -3.539 2.975; H 0.926 -3.547 2.204; H 0.680 -2.686 3.743; H -2.342 -0.966 3.138; H -1.826 0.544 2.352; H -1.000 -0.021 3.826; H -0.909 2.540 1.373; H -0.075 3.968 0.718; H 0.492 3.226 2.234; H 3.586 2.243 -0.636; H 2.681 3.778 -0.614; H 3.344 3.114 0.898; H -2.600 0.930 -0.540; H 2.600 -0.930 0.540"}}}, "run_times": ["r²SCAN single point on a molecule, to choose its spin, in VASP (48 atoms): 48 s on 16 vCPUs (AMD EPYC).", "rev-vdW-DF2 relaxation of a crystal and its cell in VASP (96 atoms): 507 s on 16 vCPUs (AMD EPYC).", "rev-vdW-DF2 force constants of a crystal by finite differences in VASP, 2 runs (192 atoms): 5,200 to 5,522 s each on 16 vCPUs (AMD EPYC).", "phonons and free energies from the force constants, in Phonopy (96 atoms): 3 s on 4 vCPUs (AMD EPYC).", "single points on a crystal, up to r²SCAN+rVV10, in VASP (96 atoms): 1,064 s on 16 vCPUs (AMD EPYC).", "single points on a crystal, up to PBE0, in VASP (96 atoms): 1,919 s on 16 vCPUs (AMD EPYC).", "rev-vdW-DF2 single point on a molecule in its crystal's shape, in VASP (48 atoms): 118 s on 16 vCPUs (AMD EPYC).", "a search of a molecule's shapes, with the learned potential OrbMol-v2 (48 atoms): 65 s on 8 vCPUs (AMD EPYC).", "rev-vdW-DF2 relaxation of a molecule in VASP, 2 runs (48 atoms): 370 to 378 s each on 16 vCPUs (AMD EPYC, Intel Xeon).", "rev-vdW-DF2 force constants of a molecule by finite differences in VASP, 3 runs (48 atoms): 1,547 to 1,819 s each on 16 vCPUs (AMD EPYC).", "single points on a molecule, up to r²SCAN+rVV10, in VASP (48 atoms): 426 s on 16 vCPUs (AMD EPYC).", "single points on a molecule, up to PBE0, in VASP (48 atoms): 417 s on 16 vCPUs (AMD EPYC)."]}